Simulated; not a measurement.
{"formula": "Ti5IrPt4", "space_group": "P4/mmm", "property": "Mössbauer parameters", "of": {"nucleus": "193Ir"}, "method": {"name": "r²SCAN", "program": "dft", "known_error": "These runs use the DFT code's usual PAW data, as the ground state did."}, "notes": ["The hyperfine field rests on the calculated magnetic order, leaves out its orbital and dipolar parts, which can be as large, and isn't given as a value. It has hardly been tested at this nucleus, and may be several times off.", "Spin–orbit coupling is left out, which can move the gradients at and beside Ir and Pt. In our tests it moved some heavy elements' by next to nothing, and Bi's in Bi₂Se₃ by over half.", "The gradients are those of the magnetic state, whose order, uneven filling of the orbitals or slight distortion can give a site a gradient or an asymmetry that the structure's symmetry forbids.", "The remaining notes are on the crystal's structure and ground state.", "r²SCAN can give a metal moments that are too large, or that the real one lacks, and can choose the wrong order."], "caution": "The crystal's structure or ground state is in some doubt; see the notes after the results.", "structure": {"cell": {"a": 2.835, "c": 19.022}, "sites": [["Ti", "1a", 0, 0, 0], ["Ti", "2g", 0, 0, 0.2026], ["Ti", "2g", 0, 0, 0.406], ["Ir", "1d", 0.5, 0.5, 0.5], ["Pt", "2h", 0.5, 0.5, 0.1017], ["Pt", "2h", 0.5, 0.5, 0.3039]], "relaxed_in": "r²SCAN", "starting_structure": "a calculated one from the Alexandria database"}, "values": {"sites": {"Ir": {"isomer_shift_mm_per_s": 1.48, "quadrupole_splitting_mm_per_s": 1.83, "Vzz_1e21_V_per_m2": 11.9, "asymmetry": 0, "Vzz_axis": "along c", "contact_hyperfine_field_T": null}}}, "ground_state": {"method": "r²SCAN", "program": "dft", "energy_above_hull_meV_per_atom": 23, "magnetic_order": "antiferromagnetic", "kind_of_order_is_decided_in_this_method": false}, "notes_on_the_results": {"notes": ["The parameters are for atoms at rest. Velocities are for the γ ray of 73 keV. The splitting has the sign of eQVzz, for the ground level's tabulated quadrupole moment Q of +751 mb (Stone, IAEA, INDC(NDS)-0833, 2021).", "At Ir, a coarser mesh of k-points changes the quadrupole splitting by 0.13 mm/s.", "At Ir the calculation gives a contact hyperfine field of zero.", "By Löwdin's projections in the DFT code, Ir's d orbitals hold 7.97 electrons, and dxy + dx²−y² − (dxz + dyz)/2 − dz² is −0.03, with z along the axis of Vzz. These counts move charge from anions to cations, so they compare only between sites with like neighbours, and to about 0.03 electron. A positive imbalance makes Vzz more positive, but uneven p orbitals, which aren't counted, often outweigh it.", "The isomer shift is against Ir metal, from the density at the nucleus by a straight line that is fitted to the measured shifts of 7 sites. So few sites make the known error itself unsure, and five of them are complex ions, which we calculated in salts of our own choice.", "The remaining notes are on the crystal's structure and ground state.", "The magnetic order is undecided, since the lowest states are too close to rank with confidence."]}, "run_times": {"this_property": ["r²SCAN single point with electric field gradients (20 atoms, 648 k-points, spin-polarised): 1.7 min on 16 vCPUs (Intel Xeon).", "r²SCAN single point with electric field gradients on a coarser k-mesh as a check (20 atoms, 288 k-points, spin-polarised): 5.0 min on 4 vCPUs (Intel Xeon).", "r²SCAN single point (20 atoms, 288 k-points, spin-polarised): 61 s on 16 vCPUs (AMD EPYC).", "Together these used 64 vCPU-minutes."]}}